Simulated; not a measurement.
{"formula": "Zn3WN4", "space_group": "I-42m", "property": "second-order optical susceptibility", "method": {"name": "r²SCAN perturbation theory to third order, for the electrons at low frequency with the ions held", "program": "The DFT code, with our own scripts for the figures over directions", "known_error": "In our tests on 17 crystals with gaps over 1.5 eV in r²SCAN, a main entry was typically 15% from the one measured with infrared light and at worst 3 times it, in NaNO₂, and small entries were far rougher."}, "notes": ["The response has local fields but no excitons, and keeps r²SCAN's own gap, which is about 2.5 eV on its k-mesh, though a mesh can miss the band edges.", "d is half of χ⁽²⁾, in Voigt's notation with x, y and z along a, b and c. Symmetry, and Kleinman's at low frequency, gives the entries that aren't listed, and all change sign in the inverted crystal.", "A powder's d is Kurtz and Perry's root mean square over orientations, which ignores phase matching. The largest d is a size, without its sign.", "A direction in square brackets is a lattice vector's.", "The values leave out spin–orbit coupling.", "The remaining notes are on the crystal's structure and ground state.", "The gap in r²SCAN is typically 20 to 30% too narrow, by our tests."], "caution": "The crystal's structure or ground state is in some doubt; see the notes after the results.", "values": {"powder_d_pm_per_V": 18.9, "largest_d_with_pump_and_harmonic_polarised_alike_pm_per_V": 25.8, "light_polarised_for_that_d": "along [221]", "d_pm_per_V": {"d14": -22.3}, "refractive_indices_for_light_polarised": {"across c": 2.538, "along c": 2.552}, "miller_ratio_pm_per_V": 0.116}, "structure": {"cell": {"a": 4.615, "c": 9.114}, "sites": [["Zn", "2a", 0, 0, 0], ["Zn", "4d", 0, 0.5, 0.25], ["W", "2b", 0, 0, 0.5], ["N", "8i", 0.2341, 0.2341, 0.3813]], "relaxed_in": "r²SCAN", "starting_structure": "a calculated one from the Alexandria database"}, "ground_state": {"method": "r²SCAN", "program": "dft", "energy_above_hull_meV_per_atom": 11, "magnetic_order": "none"}, "notes_on_the_results": {"notes": ["Miller's ratio is the powder's d over the cube of the mean linear susceptibility. The run bounds its own numerical error at 0.01 pm/V in an entry of d.", "The remaining notes are on the crystal's structure and ground state.", "The crystal lies 11 meV per atom above another structure of this formula, one from the Materials Project in space group Pmn2_1."]}, "run_times": {"this_property": ["r²SCAN DFPT Raman tensors and χ⁽²⁾ with their ground state (8 atoms, 5×5×5 k-mesh, further k-points of its own for the field's response): 30 s on 16 vCPUs (AMD EPYC)."]}}